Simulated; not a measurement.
{"formula": "CoPt7", "space_group": "Fm-3m", "property": "phonon spectrum", "method": {"name": "harmonic phonons by finite displacements in r²SCAN", "program": "The DFT code for the forces and phonopy 4.13 for the interpolation, with our own scripts for the force constants and sums", "known_error": "In our tests on crystals that r²SCAN makes magnetic metals, the highest optical frequency at Γ, without any longitudinal shift, was typically 4% from the measured one and at worst 19% (12 crystals), but it gave a stable ferromagnet (hcp Co) a large imaginary mode in two programs."}, "notes": ["The force constants are from frozen waves at 3 distinct wavevectors, on a superlattice that is at least 11 Å across.", "The electrons are smeared by 0.15 eV, which weakens any anomaly that comes from the Fermi surface.", "The sums over the modes are given whether or not the crystal survives to each temperature, and leave out anharmonicity, thermal expansion, the electrons' part and the spins' part.", "The k-points can move a metal's low modes far: in our tests a denser mesh raised one by half in one metal, and made a large imaginary one real in another.", "An instability that the Fermi surface causes between the calculated wavevectors could be missed, as could a weak one to a uniform strain.", "The Debye temperature is that of a Debye spectrum with the same mean frequency, and can lie far from the usual one, which rests on the sound waves.", "The dispersion's lines are in the reciprocal axes of the conventional cell, and run from Γ up to the wave that doubles the primitive cell. A point with * is interpolated, which is least sure for the lowest branches, and can make a real mode imaginary.", "The values leave out spin–orbit coupling.", "The remaining notes are on the crystal's structure and ground state.", "r²SCAN puts the magnetic metals Cr, Fe and Co too low in energy beside many of their compounds, so one that has been made can seem unstable, most of all where that element is among its competing phases.", "r²SCAN can give a metal moments that are too large, or that the real one lacks, and can choose the wrong order."], "structure": {"cell": {"a": 7.821}, "sites": [["Co", "4a", 0, 0, 0], ["Pt", "4b", 0.5, 0.5, 0.5], ["Pt", "24d", 0, 0.25, 0.25]], "relaxed_in": "r²SCAN", "starting_structure": "a calculated one from the Alexandria database"}, "values": {"has_imaginary_modes": false, "highest_frequency_cm-1": 205, "optical_frequencies_at_gamma_cm-1": [76, 76, 76, 102, 102, 102, 104, 104, 122, 122, 122, 142, 142, 142, 184, 184, 184, 196, 196, 196, 205], "frequencies_at_zone_boundary_cm-1": {"L": [53, 53, 64, 64, 84, 103, 103, 111, 114, 117, 117, 124, 124, 132, 135, 135, 135, 172, 173, 173, 181, 181, 184, 186], "X": [73, 73, 75, 85, 85, 93, 93, 99, 107, 110, 110, 121, 128, 132, 143, 160, 160, 162, 162, 164, 173, 173, 176, 178]}, "dispersion_cm-1": {"(ζ, 0, 0)": {"ζ = 0": [0, 0, 0, 76, 76, 76, 102, 102, 102, 104, 104, 122, 122, 122, 142, 142, 142, 184, 184, 184, 196, 196, 196, 205], "ζ = 1/4*": [20, 20, 41, 76, 78, 78, 102, 102, 103, 105, 107, 120, 122, 122, 143, 143, 144, 182, 182, 183, 193, 193, 193, 202], "ζ = 1/2*": [40, 40, 76, 79, 83, 83, 100, 100, 101, 112, 114, 115, 119, 119, 147, 147, 148, 177, 177, 179, 184, 185, 185, 194], "ζ = 3/4*": [60, 60, 75, 89, 89, 93, 93, 99, 109, 112, 114, 114, 118, 123, 149, 152, 152, 171, 171, 172, 176, 176, 177, 183], "ζ = 1": [73, 73, 75, 85, 85, 93, 93, 99, 107, 110, 110, 121, 128, 132, 143, 160, 160, 162, 162, 164, 173, 173, 176, 178]}, "(ζ, ζ, 0)": {"ζ = 0": [0, 0, 0, 76, 76, 76, 102, 102, 102, 104, 104, 122, 122, 122, 142, 142, 142, 184, 184, 184, 196, 196, 196, 205], "ζ = 1/4*": [22, 28, 60, 78, 78, 79, 99, 102, 107, 107, 109, 118, 121, 122, 142, 144, 147, 180, 180, 182, 190, 190, 191, 199], "ζ = 1/2*": [44, 57, 78, 80, 80, 88, 101, 103, 108, 114, 116, 116, 130, 130, 135, 145, 157, 171, 173, 173, 176, 181, 181, 186], "ζ = 3/4*": [66, 75, 75, 81, 83, 89, 93, 96, 104, 112, 118, 121, 137, 139, 151, 152, 153, 160, 165, 170, 171, 174, 175, 176], "ζ = 1": [73, 73, 75, 85, 85, 93, 93, 99, 107, 110, 110, 121, 128, 132, 143, 160, 160, 162, 162, 164, 173, 173, 176, 178]}, "(ζ, ζ, ζ)": {"ζ = 0": [0, 0, 0, 76, 76, 76, 102, 102, 102, 104, 104, 122, 122, 122, 142, 142, 142, 184, 184, 184, 196, 196, 196, 205], "ζ = 1/8*": [15, 15, 38, 77, 77, 77, 102, 102, 104, 105, 105, 121, 122, 122, 142, 142, 144, 182, 182, 183, 193, 194, 194, 203], "ζ = 1/4*": [29, 29, 74, 77, 77, 80, 101, 101, 109, 110, 110, 117, 120, 120, 142, 142, 149, 178, 178, 180, 187, 189, 189, 197], "ζ = 3/8*": [44, 44, 71, 71, 83, 102, 102, 105, 113, 115, 118, 118, 119, 119, 140, 140, 150, 173, 174, 174, 184, 184, 184, 190], "ζ = 1/2": [53, 53, 64, 64, 84, 103, 103, 111, 114, 117, 117, 124, 124, 132, 135, 135, 135, 172, 173, 173, 181, 181, 184, 186]}}, "density_of_states": {"bin_width_cm-1": 20, "percent_of_modes": [0, 1, 4, 11, 13, 19, 12, 11, 21, 8, 0]}, "mean_frequency_cm-1": 126, "mean_frequency_by_element_cm-1": {"Co": 160, "Pt": 121}, "debye_temperature_of_the_mean_frequency_K": 241, "widest_gap_cm-1": 0, "zero_point_energy_meV_per_atom": 23.4, "vibrational_free_energy_meV_per_atom": {"50 K": 23, "100 K": 17, "200 K": -7, "298 K": -42, "600 K": -196, "1000 K": -459}, "vibrational_entropy_J_per_K_mol_atoms": {"50 K": 5.0, "100 K": 15.2, "200 K": 30.0, "298 K": 39.5, "600 K": 56.6, "1000 K": 69.3}, "isochoric_heat_capacity_J_per_K_mol_atoms": {"50 K": 10.1, "100 K": 18.9, "200 K": 23.2, "298 K": 24.1, "600 K": 24.7, "1000 K": 24.9}, "isochoric_specific_heat_at_298_K_J_per_g_K": 0.135, "mean_on_site_force_constant_N_per_m": {"Co": 91, "Pt": 188}, "rms_displacement_along_one_axis_at_298_K_Å": {"Co": 0.081, "Pt": 0.068}, "rms_displacement_along_one_axis_at_0_K_Å": {"Co": 0.044, "Pt": 0.029}}, "ground_state": {"method": "r²SCAN", "program": "dft", "energy_above_hull_meV_per_atom": 3, "magnetic_order": "ferromagnetic"}, "notes_on_the_results": {"notes": ["The zone's boundary is listed only where a wave doubles the cell. The softest mode there has 100% of its kinetic energy on Pt, and moves the atoms mostly across the wavevector. Pt moves furthest.", "The spectrum has no gap wider than 6 cm⁻¹.", "The forces are those of its calculated ferromagnetic order at 0 K."]}, "run_times": {"this_property": ["r²SCAN single point (8 atoms, 10×10×10 k-mesh, spin-polarised): 34 s on 4 vCPUs (Intel Xeon).", "r²SCAN single point, 10 runs (spin-polarised): from 66 s (8 atoms, 10×10×10 k-mesh) to 9.3 min (16 atoms, 500 k-points) on 16 vCPUs, summing to 43 min.", "phonopy, phonon spectrum and thermal properties from given force constants (8 atoms): 1 s on 4 vCPUs (Intel Xeon).", "phonopy, phonon density of states from given force constants (8 atoms): 2 s on 4 vCPUs (AMD EPYC).", "phonopy, phonon dispersion from given force constants (8 atoms): 2 s on 4 vCPUs (AMD EPYC).", "Together these used 11 vCPU-hours."]}}